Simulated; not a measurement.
{"formula": "Ca3Pd4Sb4", "space_group": "Immm", "property": "optical response and colour of a metal", "method": {"name": "r²SCAN", "program": "dft", "known_error": "In our tests on 21 metals, its reflectance near 633 nm missed the measured one by 4 percentage points in the median, but by 19 to 28 in copper, TiN and AuAl₂, and in an earlier test by 38 in VN."}, "notes": ["The spectrum is that of independent particles, without local fields or spin–orbit coupling. The free electrons' damping isn't calculated, but taken as 0.1 eV. The transitions between bands are smeared by 0.1 eV, and their lifetimes, which would smooth peaks and dips, are left out.", "A reflectance is a flat surface's at normal incidence, and the colour is that of its mirror reflection in daylight. They and ε are means over polarisations. The film is free-standing and has that mean ε, and the sunlight is AM1.5G. The sphere is far smaller than the wavelength, and a value for a range is a mean over photon energy. The dip is the lowest clear local minimum from 390 to 750 nm, and its place is only rough.", "The lowest plasmon is taken as the first energy at which ε₁ rises through zero with an ε₂ under 2, or under 5 if that zero is sharp. The strongest peak of energy loss can lie far higher. Over 8 eV ε₁ often grazes zero, so the plasmon can be many eV wide, and another zero could have counted. Its energy hasn't been tested against measurement."], "structure": {"cell": {"a": 4.508, "b": 7.35, "c": 14.711}, "sites": [["Ca", "2a", 0, 0, 0], ["Ca", "4j", 0.5, 0, 0.3731], ["Pd", "8l", 0, 0.3019, 0.322], ["Sb", "4h", 0, 0.1991, 0.5], ["Sb", "4i", 0, 0, 0.2184]], "relaxed_in": "r²SCAN", "starting_structure": "a guess, made by putting other elements into another crystal's structure, and relaxing or resizing it with learned potentials"}, "values": {"unscreened_plasma_energy_of_free_electrons_eV": 3.36, "least_unscreened_plasma_energy_over_polarisations_eV": 2.48, "polarisation_of_plasmon_and_onset": "along a", "lowest_plasmon_eV": 13.55, "interband_onset_eV": null, "reflectance_percent": {"450 nm": 38, "550 nm": 34, "633 nm": 39, "650 nm": 38}, "permittivity_at_633_nm": {"ε1": 4.3, "ε2": 12}, "dip_in_reflectance": {"wavelength_nm": 530, "reflectance_percent": 33}, "interband_ε2": {"0.5 eV": 25, "0.75 eV": 19, "1 eV": 16, "1.25 eV": 12, "1.5 eV": 11, "2 eV": 12, "3 eV": 12, "5 eV": 5.9}, "colour_CIELAB": {"L*": 66, "a*": 6, "b*": -2, "C*": 6}, "sunlight_absorbed_by_an_opaque_piece_percent": 56, "daylight_through_a_10_nm_film_percent": 42, "width_of_hyperbolic_range_eV": 0.0, "absorption_of_a_small_sphere_in_water_um2_per_um3": {"400 to 700 nm": 14, "700 to 1350 nm": 10}, "mean_interband_ε2_from_800_to_2500_nm": 16}, "ground_state": {"method": "r²SCAN", "program": "dft", "energy_above_hull_meV_per_atom": 2, "magnetic_order": "none"}, "notes_on_the_results": {"notes": ["The free electrons' plasma energy is 3.36 eV (3.8 along a, 2.5 along b and 3.6 along c). The plasmon is given for light polarised along a, where the crystal conducts best. That polarisation's ε₁ first rises through zero at 1.38 eV, but with an ε₂ of 9.8 that is too damped to count as a plasmon. The lowest zero that is sharp, or has little loss, is the plasmon at 13.55 eV.", "Up to 8 eV, the mean ε₂ of the transitions between bands has a local peak of 14 at 3.6 eV. For light polarised along a, the ε₂ of the transitions between bands is already over 1 at 0.3 eV, the lowest energy that is looked at, so no onset is given. A clear window, in which it stays under 1 just above the plasmon, is looked for only where the plasmon lies under 5 eV.", "At 633 nm, by axis, ε is 5.4 + 7.7i along a, 3.3 + 20i along b and 4.2 + 8.6i along c. Depending on the polarisation, it reflects 31% along a, 51% along b and 34% along c, a contrast of 20 points.", "Between 0.5 and 5 eV, a small sphere of it in water absorbs with its most prominent peak at 1.60 eV, where its cross-section for each volume is 14 μm² per μm³ and ε is 0.03 + 7.0i for the polarisation that absorbs most. By 5 eV that cross-section has risen further, to 70. The sphere's plasmon needs ε₁ near −3.5 and a small ε₂.", "From 0.53 eV to 1.59 eV, ε₁ is negative for one polarisation and positive for another, and that is the widest of several such stretches. But to count as hyperbolic it has to be larger in size than ε₂ in both, and no such range is 0.05 eV wide. Within that stretch it comes nearest at 0.76 eV, where ε is −13 + 19i along a, 12 + 23i along b and −18 + 23i along c."]}, "run_times": {"this_property": ["r²SCAN single point with independent-particle optics (11 atoms, 240 k-points, 60-point k-mesh for the optics, 187 bands, k·p interpolation between the k-points): 3.3 min on 4 vCPUs (Intel Xeon)."]}}